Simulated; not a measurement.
{"film": "amorphous In–Zn oxide (In:Zn = 5:1)", "defect": "an oxygen vacancy", "method": "Plane-wave PAW DFT in VASP 6.6.1, with the potentials In_d, Ga_d_GW, Zn, O and H, at 450 eV, in a periodic amorphous cell of about 72 metal atoms, made self-consistent at the one k-point (¼, ¼, ¼). Each run begins with a rough one in PBEsol, which in a charged cell gives a BRMIX warning, as it starts from neutral atoms. Every run is a single point at a structure that r²SCAN relaxed in our DFT code, in a cell that a learned potential had quenched. A defect's structure is a minimum from a search about one site. It needn't be the lowest there, nor its charge the stable one. The cell has one defect for about 100 O, and a uniform background cancels any charge. Its O are matched to the perfect film's by the least movement, which also names any vacant site, and a distance from the defect is from the nearest of that site and its H. r²SCAN and LAK are meta-GGAs, and HSE06 is a screened hybrid. A shift is a core electron's binding energy, as XPS sees it, less its element's mean in the perfect cell. An initial-state shift has no hole, and is that of the depth of r²SCAN's 1s level, for the metals too. A shift with the hole comes from the cost in total energy of taking an electron from one atom's O 1s, In 3d, Ga 2p or Zn 2p shell and out of the cell, while the valence electrons relax, without spin, and the atoms and the other core electrons are held. That cost less the 1s level's depth is set against its mean over eight O, or two atoms of that metal, drawn at random from the perfect cell, and the difference is added to the initial-state shift. A defect's cell is aligned with the perfect one on the levels of the half of the atoms that lie furthest from the defect. The atoms described are any hydroxyl's O, the nearest metal to any H on metal and, where electrons are trapped, the nearby metal or pair of metals whose spheres gain most s electrons in r²SCAN. Beside an H, those must also match the metals that hold the electrons in our DFT code. If that leaves no O or no metal, the most changed one is added, which is that within 4 Å whose 1s level the defect moves most, up or down. In, Ga and Zn count as bonded to O within 2.65, 2.35 and 2.5 Å, and to H within 2.45, 2.2 and 2.25, and H to O within 1.3.", "film's_making": "The film is modelled by 7 cubic, periodic and stoichiometric cells of 174 atoms, with no surface and no hydrogen of their own. A learned potential cooled each from a melt, at 30 K/ps from 1,900 to 700 K, at no pressure. Most compositions were cooled more slowly, but those like this one then tend to crystallise. 1 more of this film's cells was dropped for beginning to crystallise. r²SCAN relaxed the cells to zero pressure, though a cube keeps a shear stress of about 1 GPa, and aged them: it put a vacancy (neutral, and +2) or a proton at each O, or a hydride beside each metal atom, relaxed, undid that and relaxed again, and kept any form that was over 0.04 eV lower with no O–O or metal–metal bond. A wider search can still find lower ones. A sputtered or ALD film isn't made so, and its structure may differ.", "known_errors": "An initial-state shift can have the wrong sign beside a defect: in our first 450 or so defects, r²SCAN's hole added 0.4 to 1.0 eV at a hydroxyl, and took 0.3 to 1.0 eV from a metal with trapped electrons, 0.2 ± 0.1 from a hydride's metal and 0.1 ± 0.2 from an O beside a vacancy. Beside a charged defect that was alone, with no free carriers, the shifts would be roughly 0.2 eV higher for each positive charge and lower for each negative one, which can be 100% of them, and that isn't added. The few drawn atoms leave the zero of the shifts with a hole unsure by about 0.04 eV, or 8% of a shift of 0.5 eV. In five defects' cells, a cutoff of 600 eV or four k-points moved r²SCAN's shifts by at most 0.01 eV, or 2% of their mean size. Between gases, such shifts were within about 5% of those of PySCF with all electrons, though each metal had only two or three gases. No larger cell was tried, and no second code has repeated a film.", "lab_check": "Against hydroxyls' measured O 1s shifts in eight crystalline hydroxides and oxyhydroxides, r²SCAN's were 14% (0.16 eV) off on average, mostly too small, which passes our bar of 25%. LAK's and HSE06's were 12% off. In amorphous InGaZnO₄, ZnGa₂O₄ and ZnAl₂O₄, seven separations of O 1s from a metal's line, less the same in that metal's own oxide, were 92% (0.23 eV) off in r²SCAN, which misses that bar, though the sources themselves scatter by 0.1 to 0.3 eV. The shifts of metal–metal bonds in GaSe and InSe had the right sign and were 33% too small, but are too few for a test. No shift at a vacancy or a hydride was checked.", "series": "XPS shifts: oxygen vacancies in amorphous In–Zn oxide (In:Zn = 5:1)", "cell": {"name": "cell 5, site 113", "atoms_with_no_defect": "In60 Zn12 O102", "side_Å": 13.24, "film's_density_g/cm³": 6.63}, "charge": "+2", "metals_about_the_vacant_site_in_the_perfect_film": "In2Zn", "atoms_within_4_Å_of_the_defect_or_described_below,_by_their_numbers_in_this_cell,_xyz_in_Å": "the vacant site: 0.00 0.00 0.00; O 76: 0.18 1.86 -0.15; Zn 68: -1.46 1.26 1.17; In 37: 0.69 1.02 -1.99; In 23: 0.61 -2.29 0.63; O 148: 1.88 -0.94 1.54; O 88: -0.92 -2.49 -0.72; O 81: -2.68 -0.31 1.20; Zn 65: 2.98 -0.27 0.08; Zn 71: 1.05 0.12 2.88; O 102: -0.84 0.58 3.00; Zn 69: -2.70 -1.68 -0.17; O 80: 2.13 -2.19 -0.91; O 156: -1.42 1.62 -2.41; O 131: 0.54 -0.71 -3.11; O 168: 2.78 0.60 -1.70; O 96: -0.76 -2.46 2.39; O 109: -2.55 2.49 -0.09; In 50: 0.82 3.28 1.23; In 20: -1.09 -1.97 -2.86; O 140: -2.86 -1.01 -2.03; Zn 70: 2.42 -1.25 -2.62; O 130: 1.44 2.04 2.93; In 1: -1.13 3.48 -1.30", "about_this_form": ["A wider search in r²SCAN has since found a lower form at this site and charge.", "The perfect film here is a lower form of the cell, to which the search for this defect led, though the drawn atoms are the first form's."], "atoms": [{"line": "O 1s of atom 76", "is": "the most changed O within 4 Å", "neighbours_(and_how_many_O_each_metal_has)": "In at 2.08 Å (5 O), In at 2.09 Å (5 O), Zn at 2.18 Å (5 O), In at 2.38 Å (5 O)", "from_the_defect_Å": 1.88, "in_the_perfect_film": "In at 2.04 Å (5 O), In at 2.07 Å (6 O), In at 2.11 Å (5 O)", "moved_from_there_Å": 1.2, "initial-state_shift_in_r²SCAN_eV": 0.68, "of_which_the_change_from_the_perfect_film_eV": 1.08, "shift_with_the_hole_eV": {"r²SCAN": 0.61, "LAK": 0.64, "HSE06": 0.64}}, {"line": "In 3d of atom 37", "is": "the most changed metal within 4 Å", "neighbours": "O at 2.07, 2.09, 2.14, 2.15 and 2.24 Å; nearest metal Zn at 2.92 Å", "from_the_defect_Å": 2.34, "in_the_perfect_film": "O at 2.07, 2.10, 2.11, 2.24, 2.30 and 2.30 Å; nearest metal Zn at 2.91 Å", "moved_from_there_Å": 0.24, "initial-state_shift_in_r²SCAN_eV": 0.36, "of_which_the_change_from_the_perfect_film_eV": 1.01, "shift_with_the_hole_eV": {"r²SCAN": 0.36, "LAK": 0.35, "HSE06": 0.39}}], "other_atoms_within_4_Å": {"columns": "the atom (and its neighbours), its distance from the defect in Å, its initial-state shift in r²SCAN, and the change in that from the perfect film, in eV", "rows": ["Zn 68 (5 O, was 4 O) 2.25 0.49 0.45", "In 23 (5 O, was 6 O) 2.45 -0.13 0.56", "O 148 (In2Zn2) 2.61 -0.07 0.40", "O 88 (In3Zn) 2.75 0.24 0.34", "O 81 (In2Zn2) 2.95 0.04 0.17", "Zn 65 (5 O) 3.00 -0.13 0.06", "Zn 71 (4 O) 3.07 -0.29 -0.04", "O 102 (In2Zn2) 3.17 -0.12 0.04", "Zn 69 (4 O) 3.19 -0.22 0.04", "O 80 (In2Zn2) 3.19 -0.47 0.21", "O 156 (In4) 3.23 0.21 0.33", "O 131 (In3Zn) 3.24 0.00 0.27", "O 168 (In2Zn2) 3.31 0.14 0.38", "O 96 (In3) 3.52 -0.43 0.13", "O 109 (In3Zn) 3.57 0.25 -0.05", "In 50 (5 O) 3.60 0.37 0.22", "In 20 (5 O) 3.64 -0.15 0.05", "O 140 (In3Zn) 3.65 -0.31 0.03", "Zn 70 (5 O) 3.78 -0.05 0.19", "O 130 (In3Zn) 3.85 0.08 0.03", "In 1 (5 O) 3.89 0.67 0.44"]}, "initial-state_shifts_in_r²SCAN_of_the_cell's_101_O": {"mean_change_from_the_perfect_film_of_the_13_within_4_Å_eV": 0.26, "greatest_eV": {"here": 0.8, "at_the_same_sites_in_the_perfect_film": 0.63}, "number_over_+0.8_eV": {"here": 0, "at_the_same_sites_in_the_perfect_film": 0}}, "rough_addition_to_the_shifts_beside_the_defect_if_it_were_alone,_with_no_background_or_free_carriers,_as_a_point_charge_in_the_film's_calculated_static_permittivity_eV": 0.33, "mean_seconds_for_one_hole_on_16_vCPUs,_with_the_last_two_starting_from_r²SCAN's_orbitals": {"the start in PBEsol": 285, "r²SCAN": 408, "LAK": 622, "HSE06": 2773}, "run_times": ["r²SCAN ground state, with core levels and field gradients, in VASP, 2 runs (173 to 174 atoms): 522 to 750 s each on 16 vCPUs (AMD EPYC, Intel Xeon).", "single points with a core hole in r²SCAN, then LAK, then HSE06, in VASP, 2 runs (173 atoms): 3,688 to 4,490 s each on 16 vCPUs (AMD EPYC, Intel Xeon).", "LAK ground state, with core levels and field gradients, in VASP (173 atoms): 640 s on 16 vCPUs (Intel Xeon).", "HSE06 ground state, with core levels and field gradients, in VASP (173 atoms): 3,831 s on 16 vCPUs (Intel Xeon)."]}